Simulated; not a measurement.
{"formula": "V2Ni8As", "space_group": "C2/m", "property": "magnetic ground state among collinear orders", "method": {"name": "r²SCAN", "program": "dft", "known_error": "On metals of V to Ni other than oxides and halides in our tests, it told rightly whether a magnet has a net moment or is an antiferromagnet in 82 of 96, made strong magnets' net moments 14% too large on average, and gave moments to 13 of 22 that have no magnetic order. Its competing phases and elements may have used any of our builds. Put on one zero, their energies agreed within 0.13 meV per atom in nine of ten, but about one magnetic run in fifty ended in another state."}, "notes": ["The moments are spins alone, and a site's is that within a sphere whose radius is about 0.4 of its atom's shortest bond.", "A label such as Ni1 counts that element's sites, in the structure's order.", "Plain r²SCAN's moments in the antiferromagnetic metals that we tested were about right where the measured ones are large, but 1 to 2 μB too high where those are about 2 μB or less. Plain r²SCAN also gives moments, small or large, to many metals that have no magnetic order."], "caution": "Some of these results are doubtful; see the notes after them.", "structure": {"cell": {"a": 12.742, "b": 3.574, "c": 5.58, "beta": 105.01}, "sites": [["V", "4i", 0.2791, 0, 0.3501], ["Ni", "4i", 0.0921, 0, 0.4521], ["Ni", "4i", 0.1791, 0, 0.9101], ["Ni", "4i", 0.3547, 0, 0.8086], ["Ni", "4i", 0.4573, 0, 0.2727], ["As", "2a", 0, 0, 0]], "relaxed_in": "r²SCAN", "starting_structure": "a calculated one from the Alexandria database"}, "values": {"magnetic_order": "antiferromagnetic", "kind_of_order_is_decided_in_this_method": true, "net_moment_μB_per_formula_unit": 0.0, "site_moments_μB": {"V": [0.51, -0.51], "Ni1": [0.15, -0.15], "Ni2": [0.05, -0.05], "Ni3": [0.11, -0.11], "Ni4": [0.05, -0.05]}, "list_of_orders": [{"order": "the ground state's order (spins opposed in none of the V–V pairs at 2.70 Å, all at 4.18 Å, none at 5.41 Å and all at 5.59 Å)", "energy_meV_per_magnetic_atom": -3.2}, {"order": "spins opposed in none of the V–V pairs at 2.70 Å, all at 4.18 Å, all at 5.41 Å and all at 5.59 Å", "energy_meV_per_magnetic_atom": -2.8}, {"order": "spins opposed in none of the V–V pairs at 2.70 Å, none at 4.18 Å, all at 5.41 Å and none at 5.59 Å", "energy_meV_per_magnetic_atom": -0.7}, {"order": "parallel spins (0.4 μB on V)", "energy_meV_per_magnetic_atom": 0}]}, "ground_state": {"method": "r²SCAN", "program": "dft", "energy_above_hull_meV_per_atom": 92}, "notes_on_the_results": {"notes": ["By their coarse meshes of k-points, the list's energies can be several meV off.", "Spins are parallel out to 3.57 Å, and opposed in all of the V–V pairs at 4.18 Å and in none at 5.44 Å. The spins form (001) layers 1.6 to 3.8 Å apart, two up and two down. DFT often gives a metal weak moments that the real one lacks, so this one's may not be real.", "This is the lowest state found from 13 collinear starts. The list's distances and energies, per V, are from rougher runs with fewer k-points, on the structure relaxed from parallel spins. With the two compared states relaxed and with the full k-points, this state lies 4.3 meV per V below parallel spins. The list leaves out further states, from +6.1 up."]}}